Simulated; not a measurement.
{"material": "amorphous Hf₈₄Al₁₆ oxynitride with 42% N", "family": "amorphous high-κ oxides", "design": {"base": "Hf", "second": "Al", "second_percent": 16, "third": null, "third_percent": 0, "fourth": null, "fourth_percent": 0, "nitrogen": 42}, "nominal_atomic_percent": {"Al": 6.19, "Hf": 32.47, "N": 25.76, "O": 35.58}, "method": "One cell of this glass, which learned potentials quenched from the melt and DFT then relaxed. One cell's values scatter about the glass's. Springs kept the hot anions from pairing. So fast a quench leaves more disorder than a real glass has, and the composition may really crystallise or unmix. VASP then calculated the cells in r²SCAN+rVV10 at one k-point, without spin. A cell counts as relaxed if no force is over 0.15 eV/Å. A learned potential proposes how the ions follow a strain or a field, and directions in which it slides are pinned. That can leave one cell's modulus a fifth too high. The moduli are Voigt's averages, an upper bound. Neighbours are counted within 1.32 times the cation's usual distance to its three nearest anions, and their means are over the cations. The mean bond length averages each kind of bond's median. The formation energy is from the elements' crystals and molecules, whose runs had their own cutoff and k-meshes, with no correction. The electrons' responses are plain r²SCAN's. The spectrum is of independent electrons on a finer mesh, with the empty bands raised by HSE06's shift. Tauc's line is fitted where α is 30,000 to 200,000 per cm, and no gap is given where it ends well below the cells' lowest transitions. The index is at 633 nm, from ε∞ in a finite field, with that spectrum's dispersion.", "check_against_measurements": {"summary": "Against measurements on dense films and bulk glasses of oxides and oxynitrides, this method's mean error, and its root-mean-square error in a change, were: density 1% low and 5% (45 cases); Young's modulus 18% low and 21% (29 cases); index 1% high and 3% (34 cases); dielectric constant κ 3% low and 37% (76 cases); Tauc gap 13% low and 23% (31 cases, and 1 with no value). Over amorphous materials of all sorts, they were 1% high and 2% for 50 bond lengths, and 1% high and 13% for 53 coordination numbers. No formation energy or thermal conductivity was compared.", "properties": {"density": {"bar": "met", "least_change_taken_as_resolved": "12%"}, "Young's modulus": {"bar": "missed, with an error in a change of 21% (23% among films), against a bar of 11% and 64% for predicting no change", "least_change_taken_as_resolved": "26%"}, "refractive index": {"bar": "missed, with an error in a change of 4.1% among films, against a bar of 3.5% and 19% for predicting no change", "least_change_taken_as_resolved": "7%"}, "dielectric constant κ": {"bar": "missed, with an error in a change of 37% (45% among films), against a bar of 15% and 90% for predicting no change", "least_change_taken_as_resolved": "57%"}, "Tauc gap": {"bar": "missed, with an error in a change of 23%, against a bar of 9% and 39% for predicting no change", "least_change_taken_as_resolved": "26%"}, "mean bond length": {"bar": "missed, with an error in a change of 2.7% among films, against a bar of 2% and 22% for predicting no change", "least_change_taken_as_resolved": "4%"}, "mean coordination number": {"bar": "missed, with an error in a change of 13% (15% among films), against a bar of 10% and 69% for predicting no change", "least_change_taken_as_resolved": "17%"}}}, "atoms_in_the_cell": {"Al": 6, "Hf": 33, "N": 26, "O": 36}, "density_g_per_cm3": 9.179, "youngs_modulus_gpa": 179.938, "mean_coordination": 5.821, "mean_bond_length_angstrom": 2.103, "formation_energy_ev_per_atom": -2.778, "static_dielectric_constant": 20.746, "refractive_index": 2.346, "tauc_gap_ev": 3.144, "bulk_modulus_gpa": 149.254, "shear_modulus_gpa": 69.256, "electronic_dielectric_constant": 5.208, "hse06_gap_between_levels_at_gamma_ev": 3.712, "failures": [], "structure_from_the_learned_potential": {"cubic_cell_side_angstrom": 10.866, "positions_angstrom": {"Al": [[5.647, 4.747, 1.708], [8.589, 4.662, 2.121], [3.477, 0.184, 4.584], [7.95, 0.715, 2.381], [0.168, 4.436, 3.751], [10.079, 1.58, 0.886]], "Hf": [[6.753, 5.549, 9.947], [6.525, 2.965, 7.666], [3.865, 5.452, 8.408], [1.156, 9.059, 3.888], [3.721, 2.647, 6.239], [2.19, 1.9, 2.624], [10.819, 7.267, 1.436], [3.993, 0.144, 8.226], [4.758, 8.348, 9.725], [4.208, 2.337, 10.584], [5.65, 2.028, 3.749], [7.244, 10.471, 9.752], [0.992, 5.497, 6.899], [3.445, 7.589, 2.177], [6.85, 8.39, 7.383], [9.641, 9.955, 6.869], [1.478, 2.61, 9.245], [1.064, 0.997, 5.968], [8.877, 5.386, 7.629], [9.385, 2.348, 8.022], [9.502, 7.871, 9.573], [9.3, 7.478, 4.929], [10.063, 4.247, 10.319], [7.383, 7.908, 1.574], [9.022, 2.18, 4.707], [6.754, 9.592, 4.296], [1.327, 8.459, 8.084], [4.092, 7.355, 5.797], [2.54, 4.603, 1.015], [6.791, 4.682, 5.05], [5.13, 10.163, 1.478], [2.022, 10.255, 0.275], [7.459, 2.441, 10.801]], "N": [[9.816, 1.065, 6.379], [8.617, 9.501, 8.57], [7.395, 0.862, 4.319], [1.65, 0.162, 4.122], [3.664, 8.915, 0.55], [8.23, 3.531, 6.527], [8.148, 4.109, 9.277], [10.403, 1.978, 9.759], [2.507, 6.894, 7.396], [5.713, 3.001, 5.717], [2.706, 1.026, 9.789], [3.549, 2.08, 4.262], [8.141, 9.054, 5.828], [7.553, 1.564, 8.822], [9.142, 8.234, 0.694], [3.126, 4.046, 9.749], [2.87, 8.023, 4.186], [7.775, 6.861, 8.743], [7.222, 5.745, 1.258], [3.32, 0.419, 6.376], [6.334, 8.93, 0.041], [9.024, 3.287, 0.973], [3.637, 2.927, 1.51], [10.516, 7.047, 7.71], [10.681, 4.248, 8.125], [5.755, 9.855, 8.391]], "O": [[0.849, 0.921, 1.222], [10.803, 8.802, 5.55], [0.148, 2.823, 4.662], [5.613, 0.782, 10.675], [4.827, 6.354, 10.1], [6.591, 1.799, 1.911], [4.204, 5.721, 1.854], [7.775, 7.778, 3.614], [10.426, 7.872, 3.307], [3.011, 4.51, 6.726], [5.98, 4.022, 3.256], [9.542, 1.378, 2.773], [5.332, 8.358, 2.588], [5.057, 7.301, 7.735], [5.851, 3.757, 0.105], [8.027, 6.177, 5.921], [3.064, 9.293, 8.871], [0.963, 3.703, 0.149], [1.719, 2.387, 7.226], [10.376, 6.177, 10.534], [8.472, 0.654, 0.509], [7.213, 9.981, 2.3], [1.862, 6.499, 1.305], [10.167, 5.447, 2.431], [4.986, 10.75, 3.665], [8.482, 4.052, 3.824], [1.528, 3.898, 2.734], [1.312, 8.953, 1.844], [3.313, 0.311, 1.652], [5.235, 5.937, 5.192], [0.636, 8.796, 9.942], [4.683, 2.112, 8.141], [0.105, 5.636, 5.103], [5.738, 4.723, 8.207], [5.483, 8.798, 5.683], [0.841, 10.279, 7.328]]}}, "structure_relaxed_by_dft": {"cubic_cell_side_angstrom": 10.815, "positions_angstrom": {"Al": [[5.448, 4.543, 1.717], [8.436, 4.62, 2.108], [3.462, 0.152, 4.604], [7.886, 0.69, 2.373], [10.779, 4.389, 3.675], [10.018, 1.532, 0.906]], "Hf": [[6.684, 5.482, 9.936], [6.498, 2.951, 7.617], [3.824, 5.426, 8.446], [1.137, 9.011, 3.827], [3.692, 2.663, 6.249], [2.128, 1.974, 2.712], [10.805, 7.255, 1.346], [4.024, 0.172, 8.227], [4.724, 8.33, 9.719], [4.14, 2.2, 10.796], [5.545, 2.041, 3.708], [7.23, 10.39, 9.631], [0.973, 5.496, 6.857], [3.486, 7.628, 2.193], [6.821, 8.25, 7.305], [9.563, 9.93, 6.785], [1.507, 2.67, 9.223], [1.063, 1.035, 5.883], [8.849, 5.348, 7.631], [9.382, 2.348, 8.01], [9.423, 7.841, 9.524], [9.282, 7.407, 4.895], [10.015, 4.229, 10.415], [7.324, 7.815, 1.57], [8.989, 2.126, 4.684], [6.679, 9.467, 4.26], [1.311, 8.449, 8.072], [4.047, 7.233, 5.781], [2.542, 4.667, 1.08], [6.824, 4.676, 5.018], [5.215, 10.241, 1.469], [2.006, 10.235, 0.218], [7.411, 2.378, 10.688]], "N": [[9.786, 1.094, 6.341], [8.548, 9.407, 8.459], [7.321, 0.929, 4.277], [1.684, 0.16, 4.05], [3.682, 9.037, 0.621], [8.218, 3.531, 6.471], [8.103, 4.043, 9.242], [10.344, 1.999, 9.774], [2.482, 6.889, 7.41], [5.677, 3.04, 5.659], [2.666, 1.055, 9.717], [3.489, 2.068, 4.307], [8.072, 8.999, 5.757], [7.553, 1.515, 8.714], [9.085, 8.184, 0.686], [3.124, 4.002, 9.815], [2.848, 7.972, 4.186], [7.723, 6.796, 8.744], [7.117, 5.682, 1.211], [3.31, 0.399, 6.388], [6.304, 8.929, 0.073], [8.89, 3.201, 1.024], [3.841, 3.182, 1.758], [10.449, 7.078, 7.586], [10.66, 4.263, 8.14], [5.724, 9.717, 8.33]], "O": [[0.872, 0.942, 1.25], [10.666, 8.861, 5.397], [0.25, 2.668, 4.545], [5.561, 0.747, 10.452], [4.76, 6.342, 10.109], [6.365, 1.533, 1.826], [4.229, 5.787, 1.953], [7.744, 7.627, 3.594], [10.448, 7.68, 3.266], [2.981, 4.539, 6.715], [6.315, 3.933, 3.149], [9.492, 1.301, 2.761], [5.363, 8.373, 2.624], [5.018, 7.194, 7.714], [5.809, 3.644, 0.078], [7.944, 6.2, 5.97], [3.014, 9.307, 8.936], [0.978, 3.676, 0.237], [1.692, 2.397, 7.186], [10.391, 6.178, 10.359], [8.405, 0.606, 0.494], [7.26, 9.877, 2.327], [1.943, 6.579, 1.168], [10.097, 5.385, 2.151], [4.93, 10.699, 3.646], [8.777, 4.109, 3.837], [1.464, 3.955, 2.751], [1.304, 8.975, 1.817], [3.428, 0.671, 1.447], [5.232, 5.854, 5.111], [0.612, 8.791, 9.939], [4.667, 2.121, 8.075], [0.012, 5.572, 5.076], [5.669, 4.674, 8.204], [5.429, 8.671, 5.648], [0.809, 10.211, 7.242]]}}, "run_times": ["melt and quench on the learned potential PET-MAD-S 1.6 (with VASP's single points, to correct its pressure), 6 runs (98 to 101 atoms): 7,174 to 9,548 s each on 4 vCPUs (AMD EPYC).", "r²SCAN+rVV10 relaxation in VASP, 6 runs (98 to 101 atoms): 460 to 732 s each on 16 vCPUs (AMD EPYC, Intel Xeon).", "r²SCAN response to a field in VASP, 4 runs (98 to 101 atoms): 688 to 2,565 s each on 16 vCPUs (AMD EPYC, Intel Xeon).", "r²SCAN+rVV10 force constants in VASP, 4 runs (98 to 101 atoms): 487 to 987 s each on 16 vCPUs (AMD EPYC, Intel Xeon).", "r²SCAN+rVV10 elastic constants in VASP, 6 runs (98 to 101 atoms): 671 to 1,650 s each on 16 vCPUs (AMD EPYC, Intel Xeon).", "HSE06 levels in VASP, 4 runs (98 to 101 atoms): 124 to 354 s each on 16 vCPUs (AMD EPYC, Intel Xeon).", "r²SCAN optical spectrum in VASP, 4 runs (98 to 101 atoms): 292 to 603 s each on 16 vCPUs (AMD EPYC, Intel Xeon)."]}